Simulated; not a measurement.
{"formula": "PaIBr3", "space_group": "C2/m", "property": "band gap", "method": {"name": "HSE06, without phonons or spin–orbit coupling", "program": "dft", "known_error": "We have no test on such magnets, and in our tests on four magnetic dioxides of actinides HSE06 missed the measured gap by 0.3 eV on average."}, "notes": ["Spin–orbit coupling, which is left out, splits a partly filled f shell, and may change this gap markedly.", "Coordinates of k are in the reciprocal axes of the conventional cell.", "The remaining notes are on the crystal's structure and ground state.", "Few compounds of Pa have been made, so a missing competing phase is likelier than usual.", "A partly filled 5f shell has several states in r²SCAN, and a calculation can end in one that is up to 0.1 eV per atom above the lowest, with another gap and another ranking of the magnetic orders. An order of the 5f electrons can distort a crystal far more here than it really does: in our tests it strained a cubic one by 3.5%.", "r²SCAN puts the filled 5f levels of protactinium too high and the empty ones too low, so the real gap may be much wider than r²SCAN's, as it was by 1.5 to 2 eV in our tests of three dioxides.", "r²SCAN+rVV10 can choose the wrong magnetic order, or give one to a crystal that really has none."], "caution": "The crystal's structure or ground state is in some doubt; see the notes after the results.", "structure": {"cell": {"a": 13.068, "b": 8.843, "c": 9.264, "beta": 134.27}, "sites": [["Pa", "4e", 0.25, 0.25, 0], ["I", "4i", 0.0186, 0, 0.7809], ["Br", "4i", 0.4493, 0, 0.1761], ["Br", "8j", 0.2322, 0.2579, 0.692]], "relaxed_in": "r²SCAN+rVV10", "starting_structure": "a calculated one from the Alexandria database"}, "values": {"band_gap_eV": 2.72, "gap_type": "direct", "valence_top_at": "Γ", "conduction_bottom_at": "Γ", "least_direct_gap_eV": 2.72, "band_gap_with_spin_orbit_eV": null}, "ground_state": {"method": "r²SCAN+rVV10", "program": "dft", "energy_above_hull_meV_per_atom": 62, "band_gap_eV": 0.89, "band_gap_with_spin_orbit_eV": 0.7, "magnetic_order": "antiferromagnetic", "kind_of_order_is_decided_in_this_method": false}, "notes_on_the_results": {"notes": ["The valence bands are as high at the zone-boundary point k = (0.5, 0.5, 0), to within 0.01 eV.", "HSE06 with spin–orbit coupling isn't set up here for magnets. The change that the coupling makes in r²SCAN+rVV10 would leave a gap of 2.53 eV, but what it does to this partly filled shell there needn't hold in HSE06.", "The remaining notes are on the crystal's structure and ground state.", "The crystal's relaxation began in space group Imma with 10 atoms in the primitive cell, and didn't keep that symmetry.", "The ground state's moments on protactinium are the spins alone, without the orbital moments that spin–orbit coupling brings. The real moments on protactinium, and their order, may be quite different, or they may vanish.", "The magnetic order is undecided, since the lowest states are too close to rank with confidence.", "The gap depends on the order: in r²SCAN+rVV10 and on the same k-points, another state, with a net moment of 1.0 μB per formula unit, has a gap that is 0.17 eV narrower."]}, "run_times": {"this_property": ["HSE06 single point with band energies, 2 runs (10 atoms, 3×3×3 k-mesh, spin-polarised): 4.5 min (bands at 10 k-points) and 11 min (bands at 7 k-points) on 16 vCPUs.", "PBEsol+U single point, 2 runs (10 atoms, 2×2×2 k-mesh, spin-polarised): 22 s to 1.8 min each on 4 vCPUs (Intel Xeon).", "PBEsol+U search for the lowest filling of the orbitals (10 atoms, 2×2×2 k-mesh, spin-polarised, light settings): 2.7 min on 4 vCPUs (Intel Xeon).", "Together these used 4.4 vCPU-hours."]}}